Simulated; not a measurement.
{"series": "on β-Si₃N₄(0001) with 6.0 NH₂ and 6.0 NH per nm²: first MMe₃ binds at N–H and loses Me as CH₄; and in this step NH₃ replaces the grafted group's Me with NH₂, releasing CH₄", "what_changes": "the central atom M", "about": "These values are gathered from the members' own records, and the series may have further members that aren't given here. A pair of members is compared in the methods that have both. The methods disagree on it if two put it in opposite orders, each by more than any stated margin, and it's otherwise too close to tell if one is within that margin. Signs are counted likewise. A percentage is null where the mean size is within the margin. Agreement between methods doesn't show that they're right.", "quantities": [{"quantity": "the barrier from the lowest earlier minimum on the surface to the saddle, in eV", "methods_and_checks": [{"for": ["Al", "In"], "about": "Plane-wave PAW DFT on slabs in the DFT code, with no zero-point terms. A learned potential proposed the structures, r²SCAN+rVV10 converged them, and any other method is a single point on those. This sort of step missed our check against measurements. Against 4 measured apparent activation energies, of silanes with silica's OH and of water with Al–CH₃, with zero-point terms added, r²SCAN+rVV10 was off by 0.27 eV on average (31% of their mean size), and too low in 2. On the same structures the error was 0.26 eV (30%) in HSE06-D3(BJ), 0.28 eV (33%) in rev-vdW-DF2, 0.48 eV (56%) in RPBE. Of 5 differences over 0.3 eV between those cases, r²SCAN+rVV10 had the right sign in 3, and was off by 0.45 eV (55%) on average. One reference was measured in supercritical CO₂, and one is our slope through two measured rates. No barrier of a metal precursor, or on a nitride, was checked. As a rough test of energies, one molecule's ligand exchanges in r²SCAN+rVV10 released this share of a whole cycle's measured heat, which includes the film's condensation: 72% for Al₂O₃. RPBE has no dispersion term, so can put a state that dispersion binds, as it does a large adsorbed molecule, far too high. The methods' agreement is therefore also counted without it."}, {"for": ["Ga"], "about": "Plane-wave PAW DFT on slabs in the DFT code, with no zero-point terms. A learned potential proposed the structures, r²SCAN+rVV10 converged them, and any other method is a single point on those. This sort of step missed our check against measurements. Against 4 measured apparent activation energies, of silanes with silica's OH and of water with Al–CH₃, with zero-point terms added, r²SCAN+rVV10 was off by 0.27 eV on average (31% of their mean size), and too low in 2. On the same structures the error was 0.26 eV (30%) in HSE06-D3(BJ), 0.28 eV (33%) in rev-vdW-DF2, 0.48 eV (56%) in RPBE. Of 5 differences over 0.3 eV between those cases, r²SCAN+rVV10 had the right sign in 3, and was off by 0.45 eV (55%) on average. One reference was measured in supercritical CO₂, and one is our slope through two measured rates. No barrier of a metal precursor, or on a nitride, was checked. As a rough test of energies, one molecule's ligand exchanges in r²SCAN+rVV10 released this share of a whole cycle's measured heat, which includes the film's condensation: 72% for Al₂O₃. RPBE has no dispersion term, so can put a state that dispersion binds, as it does a large adsorbed molecule, far too high. The methods' agreement is therefore also counted without it. A value “on a cluster” is a hybrid's on the slab, corrected to the named method on a cluster that is cut from it, and so isn't independent of that hybrid's."}], "members": [{"member": "Al", "r²SCAN+rVV10": 1.67, "HSE06-D3(BJ)": 1.65, "rev-vdW-DF2": 1.6, "RPBE": 1.76, "ωB97M-V": 1.77}, {"member": "Ga", "r²SCAN+rVV10": 1.62, "CCSD(T) on a cluster": 1.77, "HSE06-D3(BJ)": 1.69, "rev-vdW-DF2": 1.56, "RPBE": 1.5, "ωB97M-V": 1.74}, {"member": "In", "r²SCAN+rVV10": 1.29, "HSE06-D3(BJ)": 1.39, "rev-vdW-DF2": 1.31, "RPBE": 1.43, "ωB97M-V": 1.48}], "agreement": {"margin": 0.03, "all methods but RPBE and CCSD(T) on a cluster": {"on_each_member's_sign": {"agree": 3, "disagree": 0}, "on_each_pair's_order": {"agree": 2, "disagree": 1}}, "all methods": {"on_each_member's_sign": {"agree": 3, "disagree": 0}, "on_each_pair's_order": {"agree": 2, "disagree": 1}}, "HSE06-D3(BJ) against r²SCAN+rVV10": {"on_each_member's_sign": {"agree": 3, "disagree": 0}, "on_each_pair's_order": {"agree": 2, "disagree": 1}, "mean_difference": 0.05, "mean_absolute_difference_as_percent_of_the_mean_size": 4.1, "mean_absolute_difference_in_changes_between_members_as_percent_of_their_mean_size": 31.6}, "rev-vdW-DF2 against r²SCAN+rVV10": {"on_each_member's_sign": {"agree": 3, "disagree": 0}, "on_each_pair's_order": {"agree": 3, "disagree": 0}, "mean_difference": -0.0367, "mean_absolute_difference_as_percent_of_the_mean_size": 3.3, "mean_absolute_difference_in_changes_between_members_as_percent_of_their_mean_size": 23.7}, "ωB97M-V against r²SCAN+rVV10": {"on_each_member's_sign": {"agree": 3, "disagree": 0}, "on_each_pair's_order": {"agree": 2, "disagree": 0, "too_close_to_tell": 1}, "mean_difference": 0.137, "mean_absolute_difference_as_percent_of_the_mean_size": 9.0, "mean_absolute_difference_in_changes_between_members_as_percent_of_their_mean_size": 23.7}, "RPBE against r²SCAN+rVV10": {"on_each_member's_sign": {"agree": 3, "disagree": 0}, "on_each_pair's_order": {"agree": 3, "disagree": 0}, "mean_difference": 0.0367, "mean_absolute_difference_as_percent_of_the_mean_size": 7.6, "mean_absolute_difference_in_changes_between_members_as_percent_of_their_mean_size": 68.4}}}, {"quantity": "the largest rise on the whole way from the reactants to the products, any desorption included, in eV", "methods_and_checks": [{"for": ["Al", "In"], "about": "Plane-wave PAW DFT on slabs in the DFT code, with no zero-point terms. A learned potential proposed the structures, r²SCAN+rVV10 converged them, and any other method is a single point on those. This sort of step missed our check against measurements. Against 4 measured apparent activation energies, of silanes with silica's OH and of water with Al–CH₃, with zero-point terms added, r²SCAN+rVV10 was off by 0.27 eV on average (31% of their mean size), and too low in 2. On the same structures the error was 0.26 eV (30%) in HSE06-D3(BJ), 0.28 eV (33%) in rev-vdW-DF2, 0.48 eV (56%) in RPBE. Of 5 differences over 0.3 eV between those cases, r²SCAN+rVV10 had the right sign in 3, and was off by 0.45 eV (55%) on average. One reference was measured in supercritical CO₂, and one is our slope through two measured rates. No barrier of a metal precursor, or on a nitride, was checked. As a rough test of energies, one molecule's ligand exchanges in r²SCAN+rVV10 released this share of a whole cycle's measured heat, which includes the film's condensation: 72% for Al₂O₃. RPBE has no dispersion term, so can put a state that dispersion binds, as it does a large adsorbed molecule, far too high. The methods' agreement is therefore also counted without it."}, {"for": ["Ga"], "about": "Plane-wave PAW DFT on slabs in the DFT code, with no zero-point terms. A learned potential proposed the structures, r²SCAN+rVV10 converged them, and any other method is a single point on those. This sort of step missed our check against measurements. Against 4 measured apparent activation energies, of silanes with silica's OH and of water with Al–CH₃, with zero-point terms added, r²SCAN+rVV10 was off by 0.27 eV on average (31% of their mean size), and too low in 2. On the same structures the error was 0.26 eV (30%) in HSE06-D3(BJ), 0.28 eV (33%) in rev-vdW-DF2, 0.48 eV (56%) in RPBE. Of 5 differences over 0.3 eV between those cases, r²SCAN+rVV10 had the right sign in 3, and was off by 0.45 eV (55%) on average. One reference was measured in supercritical CO₂, and one is our slope through two measured rates. No barrier of a metal precursor, or on a nitride, was checked. As a rough test of energies, one molecule's ligand exchanges in r²SCAN+rVV10 released this share of a whole cycle's measured heat, which includes the film's condensation: 72% for Al₂O₃. RPBE has no dispersion term, so can put a state that dispersion binds, as it does a large adsorbed molecule, far too high. The methods' agreement is therefore also counted without it. A value “on a cluster” is a hybrid's on the slab, corrected to the named method on a cluster that is cut from it, and so isn't independent of that hybrid's."}], "members": [{"member": "Al", "r²SCAN+rVV10": 1.67, "HSE06-D3(BJ)": 1.65, "rev-vdW-DF2": 1.6, "RPBE": 1.76, "ωB97M-V": 1.77}, {"member": "Ga", "r²SCAN+rVV10": 1.62, "CCSD(T) on a cluster": 1.77, "HSE06-D3(BJ)": 1.69, "rev-vdW-DF2": 1.56, "RPBE": 1.5, "ωB97M-V": 1.74}, {"member": "In", "r²SCAN+rVV10": 1.29, "HSE06-D3(BJ)": 1.39, "rev-vdW-DF2": 1.31, "RPBE": 1.43, "ωB97M-V": 1.48}], "agreement": {"margin": 0.03, "all methods but RPBE and CCSD(T) on a cluster": {"on_each_member's_sign": {"agree": 3, "disagree": 0}, "on_each_pair's_order": {"agree": 2, "disagree": 1}}, "all methods": {"on_each_member's_sign": {"agree": 3, "disagree": 0}, "on_each_pair's_order": {"agree": 2, "disagree": 1}}, "HSE06-D3(BJ) against r²SCAN+rVV10": {"on_each_member's_sign": {"agree": 3, "disagree": 0}, "on_each_pair's_order": {"agree": 2, "disagree": 1}, "mean_difference": 0.05, "mean_absolute_difference_as_percent_of_the_mean_size": 4.1, "mean_absolute_difference_in_changes_between_members_as_percent_of_their_mean_size": 31.6}, "rev-vdW-DF2 against r²SCAN+rVV10": {"on_each_member's_sign": {"agree": 3, "disagree": 0}, "on_each_pair's_order": {"agree": 3, "disagree": 0}, "mean_difference": -0.0367, "mean_absolute_difference_as_percent_of_the_mean_size": 3.3, "mean_absolute_difference_in_changes_between_members_as_percent_of_their_mean_size": 23.7}, "ωB97M-V against r²SCAN+rVV10": {"on_each_member's_sign": {"agree": 3, "disagree": 0}, "on_each_pair's_order": {"agree": 2, "disagree": 0, "too_close_to_tell": 1}, "mean_difference": 0.137, "mean_absolute_difference_as_percent_of_the_mean_size": 9.0, "mean_absolute_difference_in_changes_between_members_as_percent_of_their_mean_size": 23.7}, "RPBE against r²SCAN+rVV10": {"on_each_member's_sign": {"agree": 3, "disagree": 0}, "on_each_pair's_order": {"agree": 3, "disagree": 0}, "mean_difference": 0.0367, "mean_absolute_difference_as_percent_of_the_mean_size": 7.6, "mean_absolute_difference_in_changes_between_members_as_percent_of_their_mean_size": 68.4}}}, {"quantity": "the saddle's energy from the gas, in eV", "methods_and_checks": [{"for": ["Al", "In"], "about": "Plane-wave PAW DFT on slabs in the DFT code, with no zero-point terms. A learned potential proposed the structures, r²SCAN+rVV10 converged them, and any other method is a single point on those. This sort of step missed our check against measurements. Against 4 measured apparent activation energies, of silanes with silica's OH and of water with Al–CH₃, with zero-point terms added, r²SCAN+rVV10 was off by 0.27 eV on average (31% of their mean size), and too low in 2. On the same structures the error was 0.26 eV (30%) in HSE06-D3(BJ), 0.28 eV (33%) in rev-vdW-DF2, 0.48 eV (56%) in RPBE. Of 5 differences over 0.3 eV between those cases, r²SCAN+rVV10 had the right sign in 3, and was off by 0.45 eV (55%) on average. One reference was measured in supercritical CO₂, and one is our slope through two measured rates. No barrier of a metal precursor, or on a nitride, was checked. As a rough test of energies, one molecule's ligand exchanges in r²SCAN+rVV10 released this share of a whole cycle's measured heat, which includes the film's condensation: 72% for Al₂O₃. RPBE has no dispersion term, so can put a state that dispersion binds, as it does a large adsorbed molecule, far too high. The methods' agreement is therefore also counted without it."}, {"for": ["Ga"], "about": "Plane-wave PAW DFT on slabs in the DFT code, with no zero-point terms. A learned potential proposed the structures, r²SCAN+rVV10 converged them, and any other method is a single point on those. This sort of step missed our check against measurements. Against 4 measured apparent activation energies, of silanes with silica's OH and of water with Al–CH₃, with zero-point terms added, r²SCAN+rVV10 was off by 0.27 eV on average (31% of their mean size), and too low in 2. On the same structures the error was 0.26 eV (30%) in HSE06-D3(BJ), 0.28 eV (33%) in rev-vdW-DF2, 0.48 eV (56%) in RPBE. Of 5 differences over 0.3 eV between those cases, r²SCAN+rVV10 had the right sign in 3, and was off by 0.45 eV (55%) on average. One reference was measured in supercritical CO₂, and one is our slope through two measured rates. No barrier of a metal precursor, or on a nitride, was checked. As a rough test of energies, one molecule's ligand exchanges in r²SCAN+rVV10 released this share of a whole cycle's measured heat, which includes the film's condensation: 72% for Al₂O₃. RPBE has no dispersion term, so can put a state that dispersion binds, as it does a large adsorbed molecule, far too high. The methods' agreement is therefore also counted without it. A value “on a cluster” is a hybrid's on the slab, corrected to the named method on a cluster that is cut from it, and so isn't independent of that hybrid's."}], "members": [{"member": "Al", "r²SCAN+rVV10": 1.26, "HSE06-D3(BJ)": 1.23, "rev-vdW-DF2": 1.23, "RPBE": 1.7, "ωB97M-V": 1.4}, {"member": "Ga", "r²SCAN+rVV10": 1.16, "CCSD(T) on a cluster": 1.34, "HSE06-D3(BJ)": 1.23, "rev-vdW-DF2": 1.13, "RPBE": 1.39, "ωB97M-V": 1.31}, {"member": "In", "r²SCAN+rVV10": 0.89, "HSE06-D3(BJ)": 0.99, "rev-vdW-DF2": 0.93, "RPBE": 1.35, "ωB97M-V": 1.1}], "agreement": {"margin": 0.03, "all methods but RPBE and CCSD(T) on a cluster": {"on_each_member's_sign": {"agree": 3, "disagree": 0}, "on_each_pair's_order": {"agree": 2, "disagree": 0, "too_close_to_tell": 1}}, "all methods": {"on_each_member's_sign": {"agree": 3, "disagree": 0}, "on_each_pair's_order": {"agree": 2, "disagree": 0, "too_close_to_tell": 1}}, "HSE06-D3(BJ) against r²SCAN+rVV10": {"on_each_member's_sign": {"agree": 3, "disagree": 0}, "on_each_pair's_order": {"agree": 2, "disagree": 0, "too_close_to_tell": 1}, "mean_difference": 0.0467, "mean_absolute_difference_as_percent_of_the_mean_size": 6.0, "mean_absolute_difference_in_changes_between_members_as_percent_of_their_mean_size": 35.1}, "rev-vdW-DF2 against r²SCAN+rVV10": {"on_each_member's_sign": {"agree": 3, "disagree": 0}, "on_each_pair's_order": {"agree": 3, "disagree": 0}, "mean_difference": -0.00667, "mean_absolute_difference_as_percent_of_the_mean_size": 3.0, "mean_absolute_difference_in_changes_between_members_as_percent_of_their_mean_size": 18.9}, "ωB97M-V against r²SCAN+rVV10": {"on_each_member's_sign": {"agree": 3, "disagree": 0}, "on_each_pair's_order": {"agree": 3, "disagree": 0}, "mean_difference": 0.167, "mean_absolute_difference_as_percent_of_the_mean_size": 15.1, "mean_absolute_difference_in_changes_between_members_as_percent_of_their_mean_size": 18.9}, "RPBE against r²SCAN+rVV10": {"on_each_member's_sign": {"agree": 3, "disagree": 0}, "on_each_pair's_order": {"agree": 3, "disagree": 0}, "mean_difference": 0.377, "mean_absolute_difference_as_percent_of_the_mean_size": 34.1, "mean_absolute_difference_in_changes_between_members_as_percent_of_their_mean_size": 62.2}}}, {"quantity": "the adsorption energy, in eV", "methods_and_checks": [{"for": ["Al", "In"], "about": "Plane-wave PAW DFT on slabs in the DFT code, with no zero-point terms. A learned potential proposed the structures, r²SCAN+rVV10 converged them, and any other method is a single point on those. This sort of step missed our check against measurements. Against 4 measured apparent activation energies, of silanes with silica's OH and of water with Al–CH₃, with zero-point terms added, r²SCAN+rVV10 was off by 0.27 eV on average (31% of their mean size), and too low in 2. On the same structures the error was 0.26 eV (30%) in HSE06-D3(BJ), 0.28 eV (33%) in rev-vdW-DF2, 0.48 eV (56%) in RPBE. Of 5 differences over 0.3 eV between those cases, r²SCAN+rVV10 had the right sign in 3, and was off by 0.45 eV (55%) on average. One reference was measured in supercritical CO₂, and one is our slope through two measured rates. No barrier of a metal precursor, or on a nitride, was checked. As a rough test of energies, one molecule's ligand exchanges in r²SCAN+rVV10 released this share of a whole cycle's measured heat, which includes the film's condensation: 72% for Al₂O₃. RPBE has no dispersion term, so can put a state that dispersion binds, as it does a large adsorbed molecule, far too high. The methods' agreement is therefore also counted without it."}, {"for": ["Ga"], "about": "Plane-wave PAW DFT on slabs in the DFT code, with no zero-point terms. A learned potential proposed the structures, r²SCAN+rVV10 converged them, and any other method is a single point on those. This sort of step missed our check against measurements. Against 4 measured apparent activation energies, of silanes with silica's OH and of water with Al–CH₃, with zero-point terms added, r²SCAN+rVV10 was off by 0.27 eV on average (31% of their mean size), and too low in 2. On the same structures the error was 0.26 eV (30%) in HSE06-D3(BJ), 0.28 eV (33%) in rev-vdW-DF2, 0.48 eV (56%) in RPBE. Of 5 differences over 0.3 eV between those cases, r²SCAN+rVV10 had the right sign in 3, and was off by 0.45 eV (55%) on average. One reference was measured in supercritical CO₂, and one is our slope through two measured rates. No barrier of a metal precursor, or on a nitride, was checked. As a rough test of energies, one molecule's ligand exchanges in r²SCAN+rVV10 released this share of a whole cycle's measured heat, which includes the film's condensation: 72% for Al₂O₃. RPBE has no dispersion term, so can put a state that dispersion binds, as it does a large adsorbed molecule, far too high. The methods' agreement is therefore also counted without it. A value “on a cluster” is a hybrid's on the slab, corrected to the named method on a cluster that is cut from it, and so isn't independent of that hybrid's."}], "members": [{"member": "Al", "note": "In its adsorbed state a bond of the surface's own has already changed.", "r²SCAN+rVV10": -0.41, "HSE06-D3(BJ)": -0.42, "rev-vdW-DF2": -0.37, "RPBE": -0.05, "ωB97M-V": -0.38}, {"member": "Ga", "r²SCAN+rVV10": -0.46, "CCSD(T) on a cluster": -0.43, "HSE06-D3(BJ)": -0.45, "rev-vdW-DF2": -0.42, "RPBE": -0.11, "ωB97M-V": -0.43}, {"member": "In", "r²SCAN+rVV10": -0.4, "HSE06-D3(BJ)": -0.4, "rev-vdW-DF2": -0.37, "RPBE": -0.08, "ωB97M-V": -0.38}], "agreement": {"margin": 0.03, "all methods but RPBE and CCSD(T) on a cluster": {"on_each_member's_sign": {"agree": 3, "disagree": 0}, "on_each_pair's_order": {"agree": 1, "disagree": 0, "too_close_to_tell": 2}}, "all methods": {"on_each_member's_sign": {"agree": 3, "disagree": 0}, "on_each_pair's_order": {"agree": 0, "disagree": 0, "too_close_to_tell": 3}}, "HSE06-D3(BJ) against r²SCAN+rVV10": {"on_each_member's_sign": {"agree": 3, "disagree": 0}, "on_each_pair's_order": {"agree": 1, "disagree": 0, "too_close_to_tell": 2}, "mean_difference": 0.0, "mean_absolute_difference_as_percent_of_the_mean_size": 1.6, "mean_absolute_difference_in_changes_between_members_as_percent_of_their_mean_size": 33.3}, "rev-vdW-DF2 against r²SCAN+rVV10": {"on_each_member's_sign": {"agree": 3, "disagree": 0}, "on_each_pair's_order": {"agree": 2, "disagree": 0, "too_close_to_tell": 1}, "mean_difference": 0.0367, "mean_absolute_difference_as_percent_of_the_mean_size": 8.7, "mean_absolute_difference_in_changes_between_members_as_percent_of_their_mean_size": 16.7}, "ωB97M-V against r²SCAN+rVV10": {"on_each_member's_sign": {"agree": 3, "disagree": 0}, "on_each_pair's_order": {"agree": 2, "disagree": 0, "too_close_to_tell": 1}, "mean_difference": 0.0267, "mean_absolute_difference_as_percent_of_the_mean_size": 6.3, "mean_absolute_difference_in_changes_between_members_as_percent_of_their_mean_size": 16.7}, "RPBE against r²SCAN+rVV10": {"on_each_member's_sign": {"agree": 3, "disagree": 0}, "on_each_pair's_order": {"agree": 1, "disagree": 0, "too_close_to_tell": 2}, "mean_difference": 0.343, "mean_absolute_difference_as_percent_of_the_mean_size": 81.1, "mean_absolute_difference_in_changes_between_members_as_percent_of_their_mean_size": 66.7}}}, {"quantity": "the reaction energy, in eV", "methods_and_checks": [{"for": ["Al", "In"], "about": "Plane-wave PAW DFT on slabs in the DFT code, with no zero-point terms. A learned potential proposed the structures, r²SCAN+rVV10 converged them, and any other method is a single point on those. This sort of step missed our check against measurements. Against 4 measured apparent activation energies, of silanes with silica's OH and of water with Al–CH₃, with zero-point terms added, r²SCAN+rVV10 was off by 0.27 eV on average (31% of their mean size), and too low in 2. On the same structures the error was 0.26 eV (30%) in HSE06-D3(BJ), 0.28 eV (33%) in rev-vdW-DF2, 0.48 eV (56%) in RPBE. Of 5 differences over 0.3 eV between those cases, r²SCAN+rVV10 had the right sign in 3, and was off by 0.45 eV (55%) on average. One reference was measured in supercritical CO₂, and one is our slope through two measured rates. No barrier of a metal precursor, or on a nitride, was checked. As a rough test of energies, one molecule's ligand exchanges in r²SCAN+rVV10 released this share of a whole cycle's measured heat, which includes the film's condensation: 72% for Al₂O₃. RPBE has no dispersion term, so can put a state that dispersion binds, as it does a large adsorbed molecule, far too high. The methods' agreement is therefore also counted without it."}, {"for": ["Ga"], "about": "Plane-wave PAW DFT on slabs in the DFT code, with no zero-point terms. A learned potential proposed the structures, r²SCAN+rVV10 converged them, and any other method is a single point on those. This sort of step missed our check against measurements. Against 4 measured apparent activation energies, of silanes with silica's OH and of water with Al–CH₃, with zero-point terms added, r²SCAN+rVV10 was off by 0.27 eV on average (31% of their mean size), and too low in 2. On the same structures the error was 0.26 eV (30%) in HSE06-D3(BJ), 0.28 eV (33%) in rev-vdW-DF2, 0.48 eV (56%) in RPBE. Of 5 differences over 0.3 eV between those cases, r²SCAN+rVV10 had the right sign in 3, and was off by 0.45 eV (55%) on average. One reference was measured in supercritical CO₂, and one is our slope through two measured rates. No barrier of a metal precursor, or on a nitride, was checked. As a rough test of energies, one molecule's ligand exchanges in r²SCAN+rVV10 released this share of a whole cycle's measured heat, which includes the film's condensation: 72% for Al₂O₃. RPBE has no dispersion term, so can put a state that dispersion binds, as it does a large adsorbed molecule, far too high. The methods' agreement is therefore also counted without it. A value “on a cluster” is a hybrid's on the slab, corrected to the named method on a cluster that is cut from it, and so isn't independent of that hybrid's."}], "members": [{"member": "Al", "r²SCAN+rVV10": -1.29, "HSE06-D3(BJ)": -1.21, "rev-vdW-DF2": -1.23, "RPBE": -1.21, "ωB97M-V": -1.21}, {"member": "Ga", "r²SCAN+rVV10": -0.89, "HSE06-D3(BJ)": -0.85, "rev-vdW-DF2": -0.85, "RPBE": -0.81, "ωB97M-V": -0.82}, {"member": "In", "r²SCAN+rVV10": -0.7, "HSE06-D3(BJ)": -0.63, "rev-vdW-DF2": -0.64, "RPBE": -0.66, "ωB97M-V": -0.62}], "agreement": {"margin": 0.03, "all methods but RPBE": {"on_each_member's_sign": {"agree": 3, "disagree": 0}, "on_each_pair's_order": {"agree": 3, "disagree": 0}}, "all methods": {"on_each_member's_sign": {"agree": 3, "disagree": 0}, "on_each_pair's_order": {"agree": 3, "disagree": 0}}, "HSE06-D3(BJ) against r²SCAN+rVV10": {"on_each_member's_sign": {"agree": 3, "disagree": 0}, "on_each_pair's_order": {"agree": 3, "disagree": 0}, "mean_difference": 0.0633, "mean_absolute_difference_as_percent_of_the_mean_size": 6.6, "mean_absolute_difference_in_changes_between_members_as_percent_of_their_mean_size": 6.8}, "rev-vdW-DF2 against r²SCAN+rVV10": {"on_each_member's_sign": {"agree": 3, "disagree": 0}, "on_each_pair's_order": {"agree": 3, "disagree": 0}, "mean_difference": 0.0533, "mean_absolute_difference_as_percent_of_the_mean_size": 5.6, "mean_absolute_difference_in_changes_between_members_as_percent_of_their_mean_size": 3.4}, "ωB97M-V against r²SCAN+rVV10": {"on_each_member's_sign": {"agree": 3, "disagree": 0}, "on_each_pair's_order": {"agree": 3, "disagree": 0}, "mean_difference": 0.0767, "mean_absolute_difference_as_percent_of_the_mean_size": 8.0, "mean_absolute_difference_in_changes_between_members_as_percent_of_their_mean_size": 1.7}, "RPBE against r²SCAN+rVV10": {"on_each_member's_sign": {"agree": 3, "disagree": 0}, "on_each_pair's_order": {"agree": 3, "disagree": 0}, "mean_difference": 0.0667, "mean_absolute_difference_as_percent_of_the_mean_size": 6.9, "mean_absolute_difference_in_changes_between_members_as_percent_of_their_mean_size": 6.8}}}]}